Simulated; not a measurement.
{"material": "amorphous B₆₁Si₂₀C₁₄N₅ at 2.102 g/cm³", "family": "covalent amorphous films", "design": {"base": "B", "second": "N", "second_percent": 5, "third": "C", "third_percent": 14, "fourth": "Si", "fourth_percent": 20, "packing": 82}, "nominal_atomic_percent": {"B": 61.0, "C": 14.0, "N": 5.0, "Si": 20.0}, "method": "One cell of this glass, which learned potentials quenched from the melt and DFT then relaxed. One cell's values scatter about the glass's. Springs hindered gas molecules from forming while it was hot, and where there is Si they also hinder any O from bonding to C or H. The density is an input. So fast a quench leaves far more dangling bonds than a real film has, and the composition may really crystallise or unmix. VASP then calculated the cells in r²SCAN+rVV10 at one k-point, without spin. A cell counts as relaxed if no force is over 0.15 eV/Å. A learned potential proposes how the ions follow a strain or a field, and directions in which it slides are pinned. That can leave one cell's modulus a fifth too high. The moduli are Voigt's averages, an upper bound. Neighbours are counted within 0.4 Å of the sum of their covalent radii but not across four-membered rings, and their means are over the atoms other than hydrogen. The mean bond length averages each kind of bond's median, and leaves out bonds to hydrogen. The formation energy is from the elements' crystals and molecules, whose runs had their own cutoff and k-meshes, with no correction. The electrons' responses are plain r²SCAN's. The spectrum is of independent electrons on a finer mesh, with the empty bands raised by HSE06's shift. The index is at 633 nm, from ε∞ in a finite field, with that spectrum's dispersion. A defect's absorption can pull a cell's index below √ε∞.", "check_against_measurements": {"summary": "Against measurements on deposited films, at their measured densities, this method's mean error, and its root-mean-square error in a change, were: Young's modulus 15% high and 31% (9 cases, and 4 with no value); index 31% high and 76% (10 cases, and 7 with no value); dielectric constant κ 4% low and 23% (13 cases, and 1 with no value). Over amorphous materials of all sorts, they were 1% high and 2% for 50 bond lengths, and 1% high and 13% for 53 coordination numbers. The index did no better than predicting no change. No formation energy or thermal conductivity was compared.", "properties": {"Young's modulus": {"bar": "missed, with an error in a change of 31%, against a bar of 22% and 143% for predicting no change", "least_change_taken_as_resolved": "37%"}, "dielectric constant κ": {"bar": "missed, with an error in a change of 23%, against a bar of 15% and 40% for predicting no change", "least_change_taken_as_resolved": "27%"}, "mean bond length": {"bar": "missed, with an error in a change of 2.7% among films, against a bar of 2% and 22% for predicting no change", "least_change_taken_as_resolved": "4%"}, "mean coordination number": {"bar": "missed, with an error in a change of 13% (15% among films), against a bar of 10% and 69% for predicting no change", "least_change_taken_as_resolved": "17%"}}, "failed": {"refractive index": "an error in a change of 76%, against a bar of 3.5% and 18% for predicting no change"}}, "atoms_in_the_cell": {"B": 61, "C": 14, "N": 5, "Si": 20}, "density_g_per_cm3": 2.102, "youngs_modulus_gpa": 158.433, "mean_coordination": 4.56, "mean_bond_length_angstrom": 1.836, "formation_energy_ev_per_atom": 0.275, "pressure_gpa": -3.254, "bulk_modulus_gpa": 97.51, "shear_modulus_gpa": 64.445, "hse06_gap_between_levels_at_gamma_ev": 0.373, "failures": ["It gave no response to a field. The electrons didn't reach self-consistency."], "structure_from_the_learned_potential": {"cubic_cell_side_angstrom": 10.485, "positions_angstrom": {"B": [[0.793, 4.501, 6.415], [5.623, 2.716, 0.752], [4.85, 1.766, 9.964], [3.709, 9.37, 6.364], [10.263, 5.648, 3.613], [6.731, 1.137, 2.305], [10.321, 6.566, 2.112], [6.185, 9.144, 6.11], [2.994, 6.674, 2.356], [6.184, 7.695, 2.787], [0.755, 3.686, 0.462], [0.987, 10.263, 3.961], [9.958, 9.698, 3.354], [3.225, 1.044, 10.371], [6.6, 6.59, 6.061], [1.122, 0.562, 5.502], [1.429, 9.992, 8.616], [6.32, 0.175, 6.852], [1.019, 8.327, 8.354], [3.828, 6.813, 3.901], [2.607, 2.55, 4.524], [4.219, 3.138, 1.706], [2.679, 0.267, 6.083], [2.475, 0.818, 4.33], [1.345, 3.234, 5.372], [7.236, 0.495, 3.894], [8.15, 2.312, 4.644], [2.516, 2.882, 8.047], [2.8, 8.837, 8.703], [5.717, 10.355, 2.166], [1.712, 9.365, 5.341], [4.938, 8.851, 2.31], [1.355, 5.906, 2.717], [2.752, 8.53, 0.009], [9.922, 8.257, 2.276], [5.912, 6.172, 2.002], [6.045, 0.071, 5.149], [4.91, 8.16, 3.917], [2.513, 10.117, 9.921], [4.228, 3.622, 0.04], [6.237, 4.782, 8.122], [10.087, 3.641, 5.49], [9.48, 7.203, 3.534], [3.283, 2.484, 9.497], [6.422, 1.776, 4.955], [4.376, 5.561, 2.771], [2.822, 2.559, 0.73], [2.604, 3.804, 6.591], [4.35, 6.242, 1.109], [3.703, 7.937, 1.25], [5.758, 4.797, 9.806], [7.749, 3.547, 2.249], [2.434, 9.536, 3.682], [3.606, 10.094, 4.848], [4.184, 3.056, 4.085], [3.373, 8.309, 2.964], [0.064, 1.852, 5.843], [5.448, 9.29, 7.822], [5.488, 7.686, 1.152], [3.172, 6.012, 5.208], [5.588, 6.404, 3.782]], "C": [[6.061, 6.253, 7.547], [6.877, 2.48, 1.657], [3.953, 8.571, 7.626], [4.291, 5.245, 10.296], [9.134, 2.401, 5.939], [1.998, 7.583, 9.453], [9.582, 4.252, 4.098], [8.529, 3.494, 3.588], [8.474, 9.913, 3.907], [0.054, 4.425, 9.965], [3.731, 4.919, 6.102], [3.902, 4.043, 2.903], [4.932, 9.275, 5.059], [7.314, 7.995, 6.103]], "N": [[6.552, 3.788, 7.086], [6.213, 5.748, 4.979], [5.447, 2.873, 4.732], [1.581, 3.117, 1.374], [7.117, 0.975, 7.747]], "Si": [[8.878, 8.45, 5.234], [7.505, 2.365, 6.784], [5.527, 4.318, 5.722], [6.983, 7.832, 7.998], [7.21, 5.072, 0.904], [0.543, 8.1, 6.349], [0.728, 9.088, 10.264], [9.003, 8.985, 0.599], [1.682, 1.148, 7.562], [6.009, 0.397, 9.041], [1.106, 6.11, 5.286], [4.194, 6.574, 7.418], [9.012, 7.494, 9.316], [9.509, 5.726, 0.307], [6.602, 9.439, 0.505], [4.408, 1.183, 1.465], [2.834, 5.857, 9.148], [1.143, 4.42, 8.415], [7.975, 8.426, 2.919], [2.007, 4.025, 2.869]]}}, "structure_relaxed_by_dft": {"cubic_cell_side_angstrom": 10.485, "positions_angstrom": {"B": [[0.81, 4.541, 6.436], [5.627, 2.652, 0.765], [4.873, 1.688, 10.019], [4.167, 9.317, 6.415], [10.274, 5.611, 3.608], [6.753, 1.196, 2.414], [10.358, 6.553, 2.134], [6.243, 9.142, 6.153], [2.99, 6.663, 2.363], [6.196, 7.706, 2.765], [0.745, 3.563, 0.461], [0.983, 10.388, 3.838], [9.97, 9.77, 3.304], [3.212, 1.04, 10.39], [6.583, 6.568, 6.046], [1.194, 0.788, 5.357], [1.455, 10.017, 8.492], [6.314, 0.206, 6.852], [1.158, 8.381, 8.177], [3.86, 6.82, 3.918], [2.576, 2.499, 4.514], [4.274, 3.142, 1.755], [2.682, 0.301, 6.093], [2.564, 0.796, 4.158], [1.333, 3.284, 5.378], [7.328, 0.55, 3.964], [8.124, 2.332, 4.63], [2.552, 2.903, 8.055], [2.804, 8.876, 8.659], [5.718, 10.375, 2.204], [1.677, 9.514, 5.226], [4.925, 8.864, 2.303], [1.377, 5.865, 2.853], [2.72, 8.54, 10.453], [9.919, 8.235, 2.282], [5.894, 6.191, 2.01], [6.092, 0.052, 5.173], [4.937, 8.158, 3.902], [2.457, 10.147, 9.887], [4.202, 3.676, 0.108], [6.186, 4.778, 8.117], [10.09, 3.664, 5.514], [9.423, 7.17, 3.486], [3.333, 2.51, 9.525], [6.407, 1.764, 5.059], [4.384, 5.552, 2.78], [2.824, 2.581, 0.719], [2.583, 3.872, 6.615], [4.336, 6.251, 1.105], [3.679, 7.945, 1.229], [5.751, 4.884, 9.759], [7.753, 3.614, 2.222], [2.457, 9.534, 3.663], [3.494, 9.968, 4.949], [4.171, 2.984, 4.152], [3.373, 8.305, 2.948], [0.031, 1.935, 5.767], [5.493, 9.269, 7.889], [5.476, 7.704, 1.145], [3.162, 6.017, 5.181], [5.614, 6.41, 3.758]], "C": [[5.985, 6.231, 7.501], [6.835, 2.524, 1.69], [3.997, 8.545, 7.679], [4.267, 5.265, 10.294], [9.105, 2.42, 5.957], [1.955, 7.594, 9.371], [9.58, 4.252, 4.102], [8.511, 3.525, 3.579], [8.519, 9.909, 3.944], [0.015, 4.227, 9.933], [3.728, 4.927, 6.093], [3.892, 4.017, 2.956], [4.985, 9.284, 5.041], [7.336, 7.956, 6.141]], "N": [[6.52, 3.807, 7.08], [6.256, 5.735, 4.939], [5.439, 2.841, 4.75], [1.592, 3.086, 1.411], [7.07, 0.999, 7.788]], "Si": [[8.853, 8.369, 5.185], [7.475, 2.376, 6.799], [5.524, 4.344, 5.704], [6.915, 7.753, 7.997], [7.171, 5.216, 0.816], [0.542, 8.17, 6.24], [0.692, 9.073, 10.086], [9.053, 8.864, 0.548], [1.71, 1.193, 7.528], [6.059, 0.35, 9.1], [1.163, 6.154, 5.258], [4.152, 6.543, 7.413], [8.301, 7.061, 9.816], [9.673, 5.578, 0.348], [6.668, 9.441, 0.571], [4.349, 1.144, 1.519], [2.819, 5.879, 9.146], [1.153, 4.414, 8.426], [7.96, 8.535, 2.832], [2.008, 3.955, 2.916]]}}, "run_times": ["melt and quenches on learned NEPs in LAMMPS, and an anneal on PET-MAD-S 1.6, 6 runs (100 atoms): 3,535 to 5,579 s each on 4 vCPUs (AMD EPYC, Intel Xeon).", "r²SCAN+rVV10 relaxation in VASP, 6 runs (100 atoms): 476 to 1,364 s each on 16 vCPUs (AMD EPYC, Intel Xeon).", "r²SCAN response to a field in VASP, with no result, 2 runs: 42 to 3,054 s each on 16 vCPUs (AMD EPYC, Intel Xeon).", "r²SCAN+rVV10 elastic constants in VASP, 5 runs (100 atoms): 485 to 1,145 s each on 16 vCPUs (AMD EPYC, Intel Xeon).", "HSE06 levels in VASP, 4 runs (100 atoms): 92 to 257 s each on 16 vCPUs (AMD EPYC, Intel Xeon).", "r²SCAN optical spectrum in VASP, 4 runs (100 atoms): 318 to 451 s each on 16 vCPUs (AMD EPYC).", "r²SCAN response to a field in VASP, 2 runs (100 atoms): 1,029 to 1,574 s each on 16 vCPUs (AMD EPYC, Intel Xeon).", "r²SCAN response to a field in VASP (again, by damped steps, as the Born charges had missed their sum rule) (100 atoms): 3,950 s on 16 vCPUs (AMD EPYC).", "r²SCAN+rVV10 force constants in VASP, 2 runs (100 atoms): 477 to 557 s each on 16 vCPUs (AMD EPYC, Intel Xeon).", "r²SCAN+rVV10 elastic constants in VASP, with no result: 274 s on 16 vCPUs (Intel Xeon)."]}